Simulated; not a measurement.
{"formula": "La2AlGe2", "space_group": "C2/c", "property": "magnetic ground state among collinear orders", "method": {"name": "r²SCAN", "program": "dft", "known_error": "On metals with no moment on V to Ni or in an f shell in our tests, it told rightly whether a magnet has a net moment or is an antiferromagnet in 4 of 7, gave moments to 7 of 18 that have no magnetic order, and made weak magnets' moments several times too large. Its competing phases and elements may have used any of our builds. Put on one zero, their energies agreed within 0.13 meV per atom in nine of ten, but about one magnetic run in fifty ended in another state."}, "notes": ["The moments are spins alone, and a site's is that within a sphere whose radius is about 0.4 of its atom's shortest bond.", "The polarisation is averaged over about 0.1 eV."], "caution": "Some of these results are doubtful; see the notes after them.", "values": {"magnetic_order": "ferromagnetic", "kind_of_order_is_decided_in_this_method": true, "net_moment_μB_per_formula_unit": 0.67, "magnetisation_T": 0.064, "site_moments_μB": {"La": 0.12}, "spin_polarisation_at_fermi_level_percent": 10, "list_of_orders": [{"order": "parallel spins", "energy_meV_per_magnetic_atom": 0}, {"order": "no moments", "energy_meV_per_magnetic_atom": 6.6}]}, "structure": {"cell": {"a": 10.604, "b": 5.965, "c": 8.025, "beta": 104.54}, "sites": [["La", "8f", 0.1468, 0.1268, 0.1472], ["Al", "4e", 0, 0.6448, 0.25], ["Ge", "8f", 0.1329, 0.3733, 0.4975]], "relaxed_in": "r²SCAN", "starting_structure": "a calculated one, made by putting other elements into a structure from the Materials Project or the Crystallography Open Database and relaxing it with the learned potential PET-OMat"}, "ground_state": {"method": "r²SCAN", "program": "dft", "energy_above_hull_meV_per_atom": 58}, "notes_on_the_results": {"notes": ["By their coarse meshes of k-points, the list's energies can be several meV off.", "Learned potentials relaxed some other structures of this formula and put them higher, and DFT didn't calculate them, so one may still be lower.", "DFT often gives a metal weak moments that the real one lacks, so this one's may not be real.", "This is the lowest state found from seven collinear starts. The list's distances and energies, per La, are from rougher runs with fewer k-points, on the structure relaxed from parallel spins. With the two compared states relaxed and with the full k-points, the best other state lies 7.3 meV per La higher."]}}